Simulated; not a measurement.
{"step": "Hhfac* → hfac* + H*", "abbreviations": {"Hhfac": "hexafluoroacetylacetone (enol), C5H2O2F6", "hfac": "hexafluoroacetylacetonate, C5HO2F6"}, "face": "θ-CuAl₂(001)", "about": "Part of a network of reactions for the thermal atomic layer deposition of CuAl2 on itself. The slab was cut from the crystal at rev-vdW-DF2's lattice (a = 6.044, c = 4.870 Å), and is 7.1 Å thick, with its lowest 55% of atoms held and Al outermost. In rev-vdW-DF2 it had the lowest surface energy of 29 endings of 9 low-index faces that aren't polar, each in its smallest cell, at chemical potentials midway between those of the film's equilibria with its two neighbouring solids. In rev-vdW-DF2's tests of this slab with Cl, CO and an adatom, a finer k-mesh than the energies' moved an energy of adsorption by up to 0.07 eV (5.8%), a wider cell (where the site was the same) by 0.02 eV (1.8%), and more held layers by 0.10 eV (8.0%), where the percentages are of those energies' mean size. The film is taken to be this form of the crystal, though it may grow in another, or be amorphous.", "method": "Plane-wave PAW DFT in our DFT code. rev-vdW-DF2 made the structures and vibrations, from starts that learned potentials proposed, and r²SCAN+rVV10, optB88-vdW and RPBE are single points on those structures. optB88-vdW is close kin to rev-vdW-DF2, so their agreement shows little, and RPBE has no dispersion, so it binds large fragments too weakly. A star marks what is adsorbed. Each fragment is alone in its cell on a clean face, where a film that grows is crowded and rough. Energies are electronic, with no zero-point energy unless they say so. The slab is Al80Cu30, with its lowest 60 atoms held, in a cell of 1.83 nm² by 25 Å, with a dipole correction. Its k-mesh is 2×2 shifted for structures and 3×3 for energies, which are extrapolated from a Gaussian smearing of 0.2 eV. Each energy had a search for lower electronic states. rev-vdW-DF2's also tested for a magnet, and the other methods have spin only where it found one. Wavenumbers are with the slab held still, so by the reduced mass the stretch of a bond to one of its atoms is too low, by up to about half where that atom is much the lighter. Reactants and products are each at their lowest found, and apart, from runs that aren't among those timed here. Free molecules and solids were relaxed in rev-vdW-DF2 too, in cells and meshes of their own, and each method has one cutoff for them and the slab. Atoms count as bonded within 1.22 times the sum of their covalent radii plus 0.1 Å, and hollows of different stacking aren't told apart.", "search": "The learned potential PET-MAD began 18 scans and 40 guesses with the bonds half made, and refined the lowest, which it also tried at 24 other places. Another learned potential climbed from 32 copies of the lowest tops. DFT tried 4 of the lowest paths, and a lower one may exist. Moves between sites and conformers are taken to be faster than the step. One calculator jumped between all these structures, which is the likely cause of any warning on its trajectory's energy.", "known_errors": ["Against 15 barriers of small molecules on Ru, Rh, Ir and NiAl, derived from measurements (three are those of functionals that match molecular beams, one of them RPBE), the mean absolute error was 0.41 eV (46% of the mean size) in rev-vdW-DF2, 0.50 (55%) in r²SCAN+rVV10, 0.35 (39%) in optB88-vdW and 0.16 (18%) in RPBE. On average rev-vdW-DF2 put the 7 from the gas 0.56 eV (77%) too low, the 5 splittings on the surface 0.29 eV (31%) too low and the 3 recombinations 0.28 eV (22%) too high. In rev-vdW-DF2, 29 differences between them of over 0.2 eV (0.87 on average) were 58% off, and 86% had the right sign. So rev-vdW-DF2 missed our pass mark (0.2 eV and 25%, with differences under 50% off and 85% right in sign). RPBE met it. Trends between faces are barely tested. No measured case had a halogen, a precursor or a large ligand, or was on Mo or a silicide.", "A random 162 steps were searched again on PET-MAD alone, about three times as hard and from another seed. In rev-vdW-DF2 its top was over 0.1 eV lower (about 14% of a typical barrier) in 24, and that much higher in 11. Only 10 of the lower ones were converged saddles that lead to the products, and those were at most 0.5 eV lower.", "As a test of the program alone, VASP made r²SCAN+rVV10 single points on the same structures for 1099 steps of smaller fragments without spin. Its barriers differed from our DFT code's by a mean 0.004 eV (0.6% of their mean size), and by at most 0.03."], "outcome": "The top is a saddle that was converged on DFT's forces, with a negative curvature along its mode. DFT relaxations from its two sides gave the structures before and after it. Those could stop at 0.05 eV/Å, so either may be a shelf and no true minimum.", "top_above_the_reactants_eV": {"rev-vdW-DF2": 0.75, "r²SCAN+rVV10": 0.69, "optB88-vdW": 0.82, "RPBE": 0.67, "range": "0.15 eV, 20% of their mean size (0.13 eV without RPBE)"}, "top_above_the_free_molecule_eV": {"rev-vdW-DF2": -2.25, "r²SCAN+rVV10": -2.57, "optB88-vdW": -2.46, "RPBE": -0.72, "range": "1.85 eV, 92% of their mean size (0.32 eV without RPBE)", "signs": "agree"}, "reaction_energy_eV": {"rev-vdW-DF2": -0.6, "r²SCAN+rVV10": -0.43, "optB88-vdW": -0.76, "RPBE": -0.57, "range": "0.33 eV, 56% of their mean size (0.33 eV without RPBE)", "signs": "agree"}, "rates": {"about": "By transition-state theory, at kT/h over the highest in free energy of the top and the two sides, with no tunnelling, diffusion or count of equivalent paths. Where two fragments meet, a constant is per site, and is to be multiplied by both coverages. The adsorbate's atoms vibrate harmonically on a rigid slab, with imaginary modes and those under 50 cm⁻¹ raised to that, which understates the entropy of what is loosely bound.", "°C": [200, 300, 400], "forward": {"rev-vdW-DF2_zero_point_change_to_the_top_eV": -0.13, "rev-vdW-DF2_prefactor_over_the_top_at_300_°C_per_s": "2.0e+13", "log10_rate_constant_per_s": {"rev-vdW-DF2": [6.6, 7.8, 8.7], "r²SCAN+rVV10": [7.3, 8.4, 9.1], "optB88-vdW": [5.9, 7.3, 8.2], "RPBE": [7.5, 8.5, 9.3], "range": [1.6, 1.2, 1.1], "range_without_RPBE": [1.4, 1.1, 0.9]}}, "backward": {"rev-vdW-DF2_zero_point_change_to_the_top_eV": 0.01, "rev-vdW-DF2_prefactor_over_the_top_at_300_°C_per_s": "1.9e+13", "log10_rate_constant_per_s": {"rev-vdW-DF2": [-1.3, 1.3, 3.1], "r²SCAN+rVV10": [1.2, 3.4, 4.8], "optB88-vdW": [-3.7, -0.7, 1.4], "RPBE": [-0.1, 2.2, 3.9], "range": [4.9, 4.1, 3.4], "range_without_RPBE": [4.9, 4.1, 3.4]}}, "from_the_gas": {"about": "Of an ideal gas that is trapped at every collision, and then either leaves or takes this step, on 15 sites a nm².", "collisions_per_site_and_s_at_10_Pa": [5600.0, 5100.0, 4700.0], "log10_chance_per_collision": {"rev-vdW-DF2": [0.0, 0.0, 0.0], "r²SCAN+rVV10": [0.0, 0.0, 0.0], "optB88-vdW": [0.0, 0.0, 0.0], "RPBE": [0.0, 0.0, -0.2], "range": [0.0, 0.0, 0.2], "range_without_RPBE": [0.0, 0.0, 0.0]}}}, "in_rev-vdW-DF2": {"apart": {"Hhfac*": "O to 2 Al; C to 2 Al; C to 1 Al (×2); O to 1 Al", "H*": "H to 1 Al", "hfac*": "O to 2 Al (×2); C to 1 Al (×2); C to 2 Al"}, "along_the_path": {"before": {"eV_against_the_top_on_the_structures_mesh": -0.09, "parting_O6–H7_Å": 1.02, "bonded": "O to 2 Al; C to 1 Al; O to 1 Al"}, "top": {"eV_against_the_top_on_the_structures_mesh": 0.0, "parting_O6–H7_Å": 1.22, "bonded": "O to 2 Al; C to 1 Al; O to 1 Al"}, "after": {"eV_against_the_top_on_the_structures_mesh": -1.07, "parting_O6–H7_Å": 2.41, "bonded": "O to 2 Al; C to 1 Al; O to 1 Al; H to 2 Al"}}, "at_the_top": {"bonds_to_the_slab_Å": {"O1–Al(s)": [1.89, 1.91], "C2–Al(s)": [2.14], "O6–Al(s)": [1.95]}, "own_bonds_Å": {"O1–C2": 1.48, "C2–C3": 1.48, "C3–C5": 1.34, "C5–O6": 1.38, "O6–H7": 1.22, "C5–C8": 1.5, "C8–F9": 1.35, "C8–F10": 1.38, "C8–F11": 1.35, "C2–C12": 1.52, "C12–F13": 1.37, "C12–F14": 1.36, "C12–F15": 1.36}, "bader_charge_e": -2.52, "bader_charges_e": {"O1": -1.41, "C2": -0.06, "C3": -0.01, "C5": 0.49, "O6": -1.21, "C8": 1.73, "F9": -0.63, "F10": -0.64, "F11": -0.62, "C12": 1.7, "F13": -0.67, "F14": -0.62, "F15": -0.64}, "work_function_eV": {"clean": 4.06, "with_it": 4.34}, "largest_move_of_a_slab_atom_Å": 0.33, "wavenumbers_cm-1": "1089i 33 38 45 54 67 91 128 149 161 203 235 280 293 343 364 374 431 462 480 487 516 560 571 614 633 684 728 759 809 819 848 916 992 1035 1056 1079 1102 1136 1171 1194 1270 1315 1659 3096", "structure_Å": "O1 0.00 0.00 1.27; C2 1.23 -0.43 1.96; C3 1.06 -1.64 2.80; H4 1.85 -1.82 3.52; C5 0.02 -2.49 2.79; O6 -1.06 -2.36 1.95; H7 -1.38 -3.38 1.36; C8 -0.08 -3.67 3.72; F9 0.97 -3.74 4.56; F10 -0.12 -4.85 3.02; F11 -1.21 -3.62 4.46; C12 1.65 0.69 2.91; F13 1.57 1.92 2.33; F14 0.87 0.77 4.03; F15 2.92 0.52 3.34; Al(s) -0.77 -1.43 0.26; Al(s) 0.24 1.33 -0.06; Al(s) 2.49 -0.88 0.29"}}, "notes": ["Whatever has over nine atoms other than H is in a wider cell than the rest. Each energy is taken against its own cell's clean slab.", "No barrier was sought between the gas and its adsorbed state."], "notes_on_the_results": {"doubts": ["hfac* moves an atom of the slab by 0.89 Å, so it doesn't simply lie on the face as that was cut."]}, "run_times": ["a search for a fragment's poses with the learned potential PET-MAD (125 atoms): 1,054 s on 16 vCPUs (AMD EPYC).", "a search for a step's saddles with the learned potential PET-MAD (125 atoms): 2,192 s on 16 vCPUs (AMD EPYC).", "rev-vdW-DF2 search for a saddle and its ends in our DFT code, with the learned potential PET-MAD choosing the steps, 2 runs (125 atoms): 673 to 1,366 s each on 16 vCPUs (AMD EPYC).", "rev-vdW-DF2 relaxation of a slab in our DFT code (110 atoms): 31 s on 16 vCPUs (AMD EPYC).", "rev-vdW-DF2 single point on a slab in our DFT code, with a search for lower electronic states, 3 runs (110 to 125 atoms): 31 to 393 s each on 16 vCPUs (AMD EPYC).", "r²SCAN+rVV10 single point on a slab in our DFT code, with a search for lower electronic states, 2 runs (110 to 125 atoms): 165 to 285 s each on 16 vCPUs (AMD EPYC).", "optB88-vdW single point on a slab in our DFT code, with a search for lower electronic states, 2 runs (110 to 125 atoms): 66 to 135 s each on 16 vCPUs (AMD EPYC).", "RPBE single point on a slab in our DFT code, with a search for lower electronic states, 2 runs (110 to 125 atoms): 41 to 107 s each on 16 vCPUs (AMD EPYC).", "searches for saddles and their ends with a learned potential, and not DFT (125 atoms): 24 s on one shared H100.", "rev-vdW-DF2 force constants of an adsorbate by finite differences in our DFT code, 3 runs (125 atoms): 917 to 1,151 s each on 16 vCPUs (AMD EPYC)."]}